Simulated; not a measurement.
{"property": "capture of carriers at a defect's level", "host": "wurtzite AlN", "formula": "AlN", "space_group": "P6_3mc", "defect": "Hf on a site of Al next to Ti on a site of Al", "symbol": "Hf_Al–Ti_Al", "level": "(+1/0)", "method": "Every value is calculated by DFT, and not measured, in our plane-wave PAW DFT code. Each is under its method's name: the screened hybrid HSE06; DD-r²SCAN, which is r²SCAN with a share of 1/ε∞ = 0.236 of unscreened exact exchange; the middle-range hybrid HISS; or plain r²SCAN, whose gap is too narrow. The cell has 160 sites, on r²SCAN's lattice, with one mean-value k-point and smooth cutoffs centred on 480 eV (HSE06 and HISS) and 510 eV (DD-r²SCAN and r²SCAN). Each charge's start came from a search of many sites, shapes and spins in r²SCAN and HSE06, on an earlier build. HSE06 relaxed those starts. To find two states that a downhill path joins, one charge's structure is then given the other charge and relaxed. Each method relaxed both states at those spins, and followed each along the line through the minima, with closed shells kept unpolarised. Lower electronic states were searched for at both minima's structures, and not at the other points. The points take a looser SCF tolerance than the default, which moved a test's energy by under 0.2 meV. Where the carrier leaves its orbital on the defect, the difference of the two curves is extended as a straight line. Levels have Kumagai and Oba's correction (Phys. Rev. B 89, 195205), and count from that method's own band edges. The ions beyond the cell are added, as a second vibration that a point charge displaces, to the relaxation energies, Huang–Rhys factors, light, barriers and cross-sections. Cross-sections follow Alkauskas, Yan and Van de Walle (Phys. Rev. B 90, 075202), on each method's anharmonic curves. All take HSE06's electron–phonon coupling with the bands within 26 meV of the edge, uncorrected for the cell's charge, and a point charge's Sommerfeld factor at HSE06's harmonic mean mass. That analysis is by our own code. There is no spin–orbit coupling, dispersion term, vibrational entropy or narrowing of the gap by vibrations.", "lab_check": {"result": "This kind missed most of the marks that were set before it was compared with measurements. Only its levels passed. The figures are HSE06's, mostly for Si, Ge and GaN, and no gate oxide or silicon nitride was checked.", "levels": "Passed in HSE06 and DD-r²SCAN, and missed in the other two. 55 of 57 were found, and missed by 0.13 eV on average (10% of the gap), and by up to 0.67. DD-r²SCAN's missed by 0.13, HISS's by 0.18 and r²SCAN's by 0.28. Differences within a host missed by 0.14 eV, which is 90% of their mean size, though those over 0.2 eV had the right sign in 93% of pairs. The only three in oxides (Ga₂O₃ and ZnO) were all about 0.4 eV too shallow (34 to 71% of their depth). HSE06's gaps of GaN and AlN are 8% too narrow, and the other hybrids' 5 to 16% too wide. Oxides' gaps may be further off.", "relaxation_energies": "Missed. 20 were too large by 0.17 eV on average (53% of the measured mean), as an offset and not a factor, and the other hybrids' were larger still. In GaN about 0.07 eV of that comes from how the measured ones are defined. Changes within a host were good to 28%, and those over 0.1 eV had the right sign in 96% of pairs. Ten phonon energies were 37% too low, largely as they leave out the ions beyond the cell.", "light": "Missed. All 16 energies were too low, by 0.45 eV on average (17%; DD-r²SCAN's missed by 12% and HISS's by 11%) and by up to 1.3 in ZnO, though changes over 0.2 eV within a host all had the right sign. Ten widths in GaN were within 11% on average, but their order was unreliable.", "cross_sections": "Missed badly. 30 of 44 got a value. The 16 that release under three times their relaxation energy were off by a median factor of 10, and by up to 10⁵. The other 14 were off by a median factor of about 6,000, and by up to 10¹⁰ or more, nearly all too low, as were all 7 at attractive centres.", "barriers": "Missed. The cross-sections' own had a value for only 11, which missed by 0.02 eV on average, or as much as their size. Of the 16 classical barriers on the curves, 8 were under 0.1 eV, and the rest were 0.12 to 2.3 eV. So a high barrier or a small cross-section here doesn't show that the real capture is slow."}, "known_error": "A random sample, of 69 levels of 25 defects, was repeated in HSE06 in a cell about twice as large, at one k-point. In gaps over 2 eV the levels moved by 0.3% of the gap on average, the relaxation energies by 1.5% of their mean and the barriers by 5% of theirs. In narrower gaps those were 1.3%, 7% and 27%, the last mostly in a few cases. Cross-sections typically moved under twofold, but at worst by over 10⁵ (in Ge). By the later, fuller set of those repeats, about one in nine distances between the minima, and one in seven Huang–Rhys factors, moved by 10% or more. Searching 26 crossings in all coordinates changed their barriers by about 20% of their mean, and lowered 5 by over 0.1 eV. In a small cell, VASP's HSE06 repeated 172 sums of the two relaxation energies to 0.3% of their mean in the wider gaps, and to 0.5% in the narrower. In one more it ended in another electronic state, and was 55% higher. A barrier that rests on an extended curve is rough. Searching 61 defects again, with three times the random moves, found a lower state at 7 of their 183 stable charges (4%).", "definitions": "Q is the mass-weighted distance along the straight line from the higher charge's minimum (x = 0) to the lower's (x = 1). A charge's relaxation energy is its energy at the other's structure above its own minimum. Its phonon energy is from the cell's curvature along Q about that minimum, and its Huang–Rhys factor counts the phonons in its relaxation. A barrier on the curves is the least classical energy at which the two states meet, with the carrier at its band's edge. Tunnelling or a crossing off the line can make a real activation energy far lower, and a repulsive centre's field adds to it. Marcus's is (released − λ)²/4λ, for the mean relaxation energy λ, where the two are within twofold. A capture is inverted if it releases more than the final charge's relaxation energy. Light's energies are vertical ones, between the level and that band's edge. They're given where they lie in the gap and both charges keep the carrier on the defect, and don't show that it glows. A width is at half height, for a Gaussian. It takes one vibration along the line for all those in the cell, and so is narrower than they would give wherever soft and stiff ones both take part. A cross-section is for direct capture by many phonons alone, into one final structure, and is the coefficient over √(3kT/m), with the density-of-states mass. It leaves out capture through excited or hydrogen-like states, other vibrations, Auger capture and light, so a real one can be far larger. The carrier is taken to be in its band, though many oxides trap holes by themselves. A host's atom between the sites, with an empty site beside it, has sometimes just swung aside by about 1 Å, with its bonds whole. A small v is a vacancy.", "notes_with_values_in_HSE06_unless_they_name_another_method": ["Some of these results are doubtful; see the notes after them."], "band_gap_eV": {"HSE06": 5.59, "DD-r²SCAN": 6.65, "HISS": 6.62, "r²SCAN": 4.91}, "level_above_valence_band_eV": {"HSE06": 3.97, "DD-r²SCAN": 4.46, "HISS": 4.47, "r²SCAN": 3.39}, "distance_between_the_minima_u½Å": {"HSE06": 2.4, "DD-r²SCAN": 2.41, "HISS": 2.33, "r²SCAN": 1.5}, "longest_move_of_an_atom_Å": {"HSE06": 0.22, "DD-r²SCAN": 0.23, "HISS": 0.22, "r²SCAN": 0.14}, "part_of_each_relaxation_energy_from_ions_beyond_the_cell_eV": 0.2, "states": [{"charge": 1, "net_spin_μB": 1, "structure_in_HSE06": "One Hf lies on a 4-fold site of Al, with 4 N at 2.00 to 2.04 Å. One Ti lies on a 4-fold site of Al, with 4 N at 1.95 to 2.07 Å. Those two atoms are 3.22 Å apart.", "relaxation_energy_eV": {"HSE06": 0.87, "DD-r²SCAN": 0.96, "HISS": 1.05, "r²SCAN": 0.76}, "phonon_energy_meV": {"HSE06": 34, "DD-r²SCAN": 36, "HISS": 37, "r²SCAN": 46}, "Huang_Rhys_factor": {"HSE06": 21.0, "DD-r²SCAN": 23.0, "HISS": 25.0, "r²SCAN": 14.0}}, {"charge": 0, "net_spin_μB": 2, "structure_in_HSE06": "One Hf lies on a 4-fold site of Al, with 4 N at 2.02 to 2.09 Å. One Ti lies on a 4-fold site of Al, with 4 N at 1.99 to 2.11 Å. Those two atoms are 2.91 Å apart.", "relaxation_energy_eV": {"HSE06": 0.93, "DD-r²SCAN": 0.99, "HISS": 0.98, "r²SCAN": 0.73}, "phonon_energy_meV": {"HSE06": 37, "DD-r²SCAN": 37, "HISS": 38, "r²SCAN": 45}, "Huang_Rhys_factor": {"HSE06": 22.0, "DD-r²SCAN": 23.0, "HISS": 22.0, "r²SCAN": 13.0}}], "electron_capture": {"reaction": "Hf_Al–Ti_Al(+1) + e⁻ → Hf_Al–Ti_Al(0)", "centre": "attractive", "energy_released_eV": {"HSE06": 1.62, "DD-r²SCAN": 2.19, "HISS": 2.14, "r²SCAN": 1.52}, "barrier_rests_on_an_extended_curve_in": "HSE06 and r²SCAN", "barrier_on_the_curves_eV": {"HSE06": "0.1 to 0.3, by where the extension begins", "DD-r²SCAN": "not found, as the level stops moving", "HISS": "not found, as the level stops moving"}, "Marcus's_barrier_eV": {"HSE06": 0.15, "DD-r²SCAN": 0.38, "HISS": 0.31, "r²SCAN": 0.2}, "emitted_light_eV": {"HSE06": 0.69, "DD-r²SCAN": 1.2, "HISS": 1.16, "r²SCAN": 0.79}, "its_width_at_0_K_eV": {"HSE06": 0.46, "DD-r²SCAN": 0.47, "HISS": 0.48, "r²SCAN": 0.49}, "absorbed_light_that_frees_the_carrier_eV": {"HSE06": 2.49, "DD-r²SCAN": 3.15, "HISS": 3.19, "r²SCAN": 2.28}, "doubts_on_the_cross_section": "An attractive centre often captures much faster through its hydrogen-like states.", "direct_multiphonon_cross_section_at_300_K_cm²": {"r²SCAN": 1.3e-19}, "in_HSE06": {"coupling_eV_per_u½Å": 0.0006, "coupling_taken_at": "Hf_Al–Ti_Al(0)", "Sommerfeld_factor_at_300_K": 11.0}}, "hole_capture": {"reaction": "Hf_Al–Ti_Al(0) + h⁺ → Hf_Al–Ti_Al(+1)", "centre": "neutral", "energy_released_eV": {"HSE06": 3.97, "DD-r²SCAN": 4.46, "HISS": 4.47, "r²SCAN": 3.39}, "barrier_rests_on_an_extended_curve_in": "HSE06, DD-r²SCAN, HISS and r²SCAN", "barrier_on_the_curves_eV": {"HSE06": "over 2.5", "DD-r²SCAN": "over 2.5", "HISS": "over 2.5"}, "Marcus's_barrier_eV": {"HSE06": "over 2.5", "DD-r²SCAN": "over 2.5", "HISS": "over 2.5", "r²SCAN": 2.35}, "emitted_light_eV": {"HSE06": 3.1, "DD-r²SCAN": 3.5, "HISS": 3.43, "r²SCAN": 2.62}, "its_width_at_0_K_eV": {"HSE06": 0.47, "r²SCAN": 0.52}, "absorbed_light_that_frees_the_carrier_eV": {"HSE06": 4.9, "DD-r²SCAN": 5.44, "HISS": 5.45, "r²SCAN": 4.11}, "doubts_on_the_cross_section": "In HSE06 the capture releases over three times its relaxation energy, where one vibration gives far too little, and other routes usually take over.", "direct_multiphonon_cross_section_at_300_K_cm²": {"HSE06": "under 1e-24", "DD-r²SCAN": "under 1e-24", "HISS": "under 1e-24", "r²SCAN": "under 1e-24"}, "in_HSE06": {"coupling_eV_per_u½Å": 0.0026, "coupling_taken_at": "Hf_Al–Ti_Al(+1)", "Sommerfeld_factor_at_300_K": 1.0}}, "agreement_between_methods": {"the_level_lies": {"in the gap's upper half": "HSE06, DD-r²SCAN, HISS and r²SCAN"}, "the_electron's_capture_is": {"inverted": "HSE06, DD-r²SCAN, HISS and r²SCAN"}, "the_hole's_capture_is": {"inverted": "HSE06, DD-r²SCAN, HISS and r²SCAN"}, "range_of_λ_among_the_hybrids_as_percent_of_its_mean": 12}, "atoms_in_HSE06": {"orbital_that_takes_the_carrier": "By Löwdin's projections at x = 0.5 and one k-point, which can make like atoms differ, it has 60% on Ti1 (mostly d) and 14% on Hf1 (mostly d), and 1% on the half of the atoms that is furthest from the defect.", "bonds_and_near_distances_that_change_most_Å_from_+1_to_0": ["Hf1–Ti1 3.22 → 2.91", "N1–Ti1 1.949 → 2.106", "N4–Hf1 2.018 → 2.088", "N3–Al3 1.874 → 1.817", "Al1–N2 1.892 → 1.846", "N2–Ti1 1.954 → 1.989", "Al2–N3 1.885 → 1.850"], "columns": "atom | place at x = 0, in Å from the defect's middle | move to x = 1, in Å | moments at x = 0 and 1, in μB | Bader charges likewise", "nearest_atoms": ["Hf1 | -0.82 -1.39 0.03 | 0.08 0.07 0.01 | 0.02 0.28 | 2.37 2.21", "Ti1 | 0.82 1.39 -0.03 | -0.07 -0.20 0.05 | 0.81 1.17 | 1.84 1.60", "N1 | 0.72 3.27 -0.53 | 0.00 -0.05 0.00 | 0.01 0.04 | -2.29 -2.37", "N2 | 2.39 0.34 -0.53 | 0.07 0.02 -0.02 | 0.00 0.04 | -2.30 -2.35", "N3 | -0.91 0.51 -0.60 | -0.14 0.05 -0.06 | 0.03 0.06 | -2.12 -2.17", "N4 | -2.50 -2.35 -0.55 | 0.02 0.03 0.01 | 0.00 0.02 | -2.27 -2.31", "N5 | 0.87 -2.35 -0.56 | 0.02 -0.04 -0.02 | 0.00 0.03 | -2.28 -2.32", "N6 | -0.81 -1.38 2.07 | -0.01 -0.01 0.02 | 0.00 0.01 | -2.28 -2.31", "N7 | 0.75 1.32 2.04 | 0.01 -0.01 0.06 | 0.03 0.04 | -2.34 -2.37"]}, "curves_in_HSE06": {"columns": "x | Q in u½Å | the cell's energy in eV above its own minimum, of Hf_Al–Ti_Al(+1) | of Hf_Al–Ti_Al(0). Brackets mark a point that the curve leaves out, as one charge's electrons are changing their state there or before it, and a dash one that wasn't obtained.", "points": ["-1.64 | -3.94 | 2.612 | –", "-1.23 | -2.96 | 1.413 | –", "-0.83 | -2.00 | 0.618 | (1.838)", "-0.43 | -1.02 | 0.155 | (1.265)", "0.00 | 0.00 | 0.000 | 0.729", "0.25 | 0.60 | 0.049 | 0.443", "0.50 | 1.20 | 0.189 | 0.209", "0.75 | 1.80 | 0.395 | 0.055", "1.00 | 2.40 | 0.669 | 0.000", "1.40 | 3.37 | 1.350 | 0.159", "1.78 | 4.26 | 2.307 | 0.618", "2.15 | 5.15 | 3.611 | 1.416", "2.53 | 6.06 | (5.313) | 2.617"]}, "host_crystal": {"primitive_cell_Å": ["3.1071 0.0000 0.0000", "-1.5536 2.6908 0.0000", "0.0000 0.0000 4.9789"], "supercell_matrix": [[-4, 0, 0], [1, -2, 2], [2, 5, 0]], "nearest_image_Å": 12.4, "means_over_directions_in_r²SCAN": {"optical_permittivity": 4.24, "static_permittivity": 8.23, "mean_longitudinal_optical_phonon_meV": 113}, "masses_of_one_band_and_valley_in_HSE06": {"electron": {"density_of_states": 0.3, "harmonic_mean": 0.3}, "hole": {"density_of_states": 1.6, "harmonic_mean": 0.64}}}, "notes_on_the_results": {"notes_with_values_in_HSE06_unless_they_name_another_method": ["This Hf_Al–Ti_Al(+1) lies 0.17 eV above the lowest that was found at that charge, and so is metastable. The level between the two charges' lowest states is at 4.14 eV from the valence band's edge.", "In DD-r²SCAN and HISS the level stops moving along the line before it reaches the conduction band. An excited state, which an extended curve may follow, or other motions could still take it there, so this doesn't show that electrons are captured slowly.", "In DD-r²SCAN and HISS the carrier changes its orbital on the defect between the minima. The curves keep to one orbital, so barriers beyond that change are less sure.", "In HISS a second electron changes its orbital between the two states, so a real capture probably passes through an excited state."]}, "run_times": ["HSE06 relaxation and search for lower electronic states in our DFT code, 4 runs (160 atoms): 29 to 42 s each on one H100.", "HSE06 in our DFT code: both charges' relaxations, the points of both curves, and the searches for lower electronic states (160 atoms): 228 s on one H100.", "HSE06 relaxation of the perfect supercell, and band edges in the primitive cell, in our DFT code (160 atoms): 16 s on one H200.", "HSE06 electron–phonon couplings with the band edges in our DFT code (160 atoms): 119 s on one H100.", "DD-r²SCAN in our DFT code: both charges' relaxations, the points of both curves, and the searches for lower electronic states (160 atoms): 309 s on one H100.", "DD-r²SCAN relaxation of the perfect supercell, and band edges in the primitive cell, in our DFT code (160 atoms): 17 s on one H200.", "HISS in our DFT code: both charges' relaxations, the points of both curves, and the searches for lower electronic states (160 atoms): 300 s on one H100.", "HISS relaxation of the perfect supercell, and band edges in the primitive cell, in our DFT code (160 atoms): 34 s on one H200.", "r²SCAN in our DFT code: both charges' relaxations, the points of both curves, and the searches for lower electronic states (160 atoms): 732 s on 32 vCPUs (Intel Xeon 6975P-C).", "r²SCAN relaxation of the perfect supercell, and band edges in the primitive cell, in our DFT code (160 atoms): 12 s on one H200."]}